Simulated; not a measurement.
{"formula": "MnRe2O8", "space_group": "C2/m", "property": "orbital make-up of the electronic states", "method": {"name": "r²SCAN+U+rVV10 (U = 1.7 eV on Mn), with Löwdin's projections of the states", "program": "our DFT code", "known_error": "In our tests on eleven compounds of Cr to Ni, VASP's U, which acts on other orbitals than our DFT code's, gave the d states 1 to 9 points more of the valence edge, in one made the lowest empty state another band's, and moved the d states' centre up by up to 0.4 eV and the anion's p down by up to 0.6 in the five where those were compared, while another choice of orbitals often changes a share by 10 to 60% of itself."}, "notes": ["Our DFT code projects the states on free atoms' orbitals, made orthogonal by Löwdin's method, and our own script averages over energy, so counts and shares are approximate.", "A shell's centre is the mean energy of the middle 80% of its filled states, over all its element's atoms, and its marks are the means around their 10% and 90% points. Its count includes its share of the bonds, so a formally empty shell has one too.", "What a shell has below the lowest energy that is counted, as in the 2s bands of N, O and F, is left out, so its count can be short.", "Energies are from the valence-band top, and states are counted down to −12 eV. A shell may have gaps between its marks, so its centre is a mean and needn't be a level. Weight in a distant band can pull a mark far out, and the centre too.", "The U lowers the filled states of the shell that it acts on and raises the empty ones, so these figures depend on its size.", "The shares of the highest filled and the lowest empty state are means over any states that are degenerate with them. Those within 0.3 eV can differ, since a flatter band nearby can outweigh that state.", "The rest of the states lies in shells that aren't named, such as most elements' outer s, or in no orbital, as between the atoms. Most metals' empty p shells aren't projected on, so their neighbours' counts and shares take in part of that weight.", "These states are calculated without spin–orbit coupling, which would split Re 5d.", "The remaining notes are on the crystal's structure and ground state.", "In our tests on oxides, the gap in r²SCAN with a U missed measured ones by 0.5 eV on average, and was about as often too wide as too narrow.", "r²SCAN+U+rVV10 can choose the wrong magnetic order, or give one to a crystal that really has none."], "values": {"filled_shells": {"Mn 3d": {"electrons_per_atom": 5.1, "centre_eV": -1.85, "lower_mark_eV": -4.9, "upper_mark_eV": -0.1}, "Re 5d": {"electrons_per_atom": 3.9, "centre_eV": -5.68, "lower_mark_eV": -6.4, "upper_mark_eV": -4.4}, "O 2p": {"electrons_per_atom": 4.7, "centre_eV": -3.53, "lower_mark_eV": -6.1, "upper_mark_eV": -1.7}}, "shares_within_0.3_eV_of_the_valence_band_top_percent": {"Mn 3d": 60, "O 2p": 28, "Re 5d": 5, "the rest": 7}, "shares_within_0.3_eV_of_the_conduction_band_bottom_percent": {"Re 5d": 48, "O 2p": 41, "Mn 3d": 5, "the rest": 6}, "shares_of_the_highest_filled_state_percent": {"Mn 3d": 56, "O 2p": 34, "Re 5d": 4, "the rest": 6}, "shares_of_the_lowest_empty_state_percent": {"Re 5d": 47, "O 2p": 38, "Mn 3d": 8, "the rest": 7}}, "structure": {"cell": {"a": 9.954, "b": 5.946, "c": 5.4, "beta": 92.5}, "sites": [["Mn", "2a", 0, 0, 0], ["Re", "4i", 0.3304, 0, 0.3092], ["O", "4i", 0.1561, 0, 0.2853], ["O", "4i", 0.3743, 0, 0.6193], ["O", "8j", 0.1123, 0.2569, 0.8289]], "relaxed_in": "r²SCAN+U+rVV10 (U = 1.7 eV on Mn)", "starting_structure": "a calculated one from the Materials Project"}, "ground_state": {"method": "r²SCAN+U+rVV10", "program": "our DFT code", "energy_above_hull_meV_per_atom": 0, "magnetic_order": "antiferromagnetic"}, "notes_on_the_results": {"notes": ["The remaining notes are on the crystal's structure and ground state.", "The crystal's relaxation began in space group P-3 with 11 atoms in the primitive cell, and didn't keep that symmetry.", "An estimate puts this formula's other structure higher. It rests on a stored DFT result in our DFT code's r²SCAN+U+rVV10."]}, "run_times": {"this_property": ["Our DFT code, r²SCAN+U+rVV10 single point with density of states (22 atoms, 5×5×5 k-mesh, 11×11×11 k-mesh for the density of states, spin-polarised): 3.2 min on 16 vCPUs (AMD EPYC)."]}}